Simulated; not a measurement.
{"formula": "Ca2VO3", "space_group": "P-3m1", "property": "relaxed structure and formation energy", "method": {"name": "r²SCAN+U (U = 1 eV on V)", "program": "dft", "known_error": "On oxides and halides with a U in our tests, it missed measured formation enthalpies by 0.03 eV per atom and volumes by 1% on average. Its competing phases and elements may have used any of our builds. Put on one zero, their energies agreed within 0.13 meV per atom in nine of ten, but about one magnetic run in fifty ended in another state."}, "notes": ["A learned potential took the relaxation's first steps, and DFT finished it. No distortion of lower symmetry was looked for, except any that an order of spins or orbitals brings, so the crystal may be unstable against one.", "The hull is built from a list of measured and predicted phases of these elements, in the same method. Most of those were relaxed by a learned potential and then loosely by DFT, which in a few left the potential's cell as it was.", "The energies of the metals with a U, and of O₂, F₂ and Cl₂, each have a shift that is fitted to measured formation enthalpies.", "A label such as O1 counts that element's sites, in the structure's order.", "The formation energy is relative to fcc Ca, V's fitted energy and O₂'s fitted energy.", "Our list of phases has no other structure of this formula, so none was compared.", "Its gap is called direct or indirect in the zone of the magnetic cell, which is 4 times as large as the crystal's primitive cell and folds its bands.", "In our tests on oxides, the gap in r²SCAN with a U missed measured ones by 0.5 eV on average, and was about as often too wide as too narrow.", "r²SCAN+U can choose the wrong magnetic order, or give one to a crystal that really has none."], "caution": "Some of these results are doubtful; see the notes after them.", "values": {"formation_energy_eV_per_atom": -2.895, "energy_above_hull_meV_per_atom": 27, "band_gap_eV": 2.32, "gap_is_direct": false, "least_direct_gap_eV": 2.35, "density_g_per_cm3": 4.03, "volume_Å3_per_atom": 12.29, "magnetic_order": "antiferromagnetic", "kind_of_order_is_decided_in_this_method": true, "net_moment_μB_per_formula_unit": 0.0, "dimensions_of_bonding": 3, "is_polar": false, "nearest_neighbours_Å": {"V–O": 2.22, "Ca–O": 2.35}, "neighbours": {"Ca": "6 O (3 at 2.35 and 3 at 2.36 Å) [CaO₆ octahedron]", "V": "6 O at 2.22 Å [VO₆ octahedron, angles 84 to 96°]", "O1": "6 Ca at 2.36 Å", "O2": "3 V at 2.22 Å and 3 Ca at 2.35 Å"}, "shortest_distances_of_other_pairs_Å": {"Ca–V": 3.17, "Ca–Ca": 3.29, "V–V": 3.29}, "lowest_mixture_of_other_formulas": [{"formula": "CaO", "space_group": "Fm-3m", "share_of_atoms": 0.556, "formation_energy_eV_per_atom": -3.293, "structure_is_from": "the Materials Project"}, {"formula": "CaV2O4", "space_group": "P2_1/c", "share_of_atoms": 0.389, "formation_energy_eV_per_atom": -2.81, "structure_is_from": "the Materials Project"}, {"formula": "V", "share_of_atoms": 0.056}], "energy_above_that_mixture_meV_per_atom": 27}, "structure": {"cell": {"a": 3.285, "c": 7.888}, "sites": [["Ca", "2d", "1/3", "2/3", 0.3215], ["V", "1a", 0, 0, 0], ["O", "1b", 0, 0, 0.5], ["O", "2d", "1/3", "2/3", 0.8547]], "relaxed_in": "r²SCAN+U (U = 1 eV on V)", "before_relaxation": {"source": "a calculated one from the Open Quantum Materials Database", "space_group": "P-3m1", "cell": {"a": 3.31, "c": 7.857}, "sites": [["Ca", "2d", "1/3", "2/3", 0.3223], ["V", "1a", 0, 0, 0], ["O", "1b", 0, 0, 0.5], ["O", "2d", "1/3", "2/3", 0.8523]]}}, "notes_on_the_results": {"notes": ["Through its 6 O, Ca shares edges with 9 Ca and 3 V, and corners with 3 Ca (Ca–O–Ca 180°) and 3 V. Through its 6 O, V shares edges with 6 Ca and 6 V, and corners with 6 Ca.", "The lowest calculated mixture of competing phases rests on the fitted energy of V, with which that metal's compounds are usually off by 0.1 eV for each of its atoms, and seldom by over 0.3. Alloys and other metal-rich compounds of V are left out in r²SCAN+U, and one of them might lower the mixture.", "A non-collinear magnetic order, of which none was calculated, is likely to be lower.", "In its magnetic order, a distortion shifts atoms by up to 0.03 Å, which is averaged out in the structure that is given.", "Occupations of the d shells' natural orbitals, out of 1 for each spin, with U = 1 eV on V: V, majority 0.98, 0.97, 0.96, 0.16, 0.15 and minority 0.13 × 2, 0.05 × 3."]}, "run_times": {"relaxation_and_ground_state": ["The learned potential PET-OMat, first guess at the structure, which DFT may not use (6 atoms): 7 s on 4 vCPUs (Intel Xeon).", "r²SCAN+U single point, 16 runs: from 3 s (6 atoms, 144 k-points, spin-polarised, light settings) to 52 s (24 atoms, 144 k-points, spin-polarised) on 4 vCPUs, summing to 3.9 min.", "r²SCAN+U single point (24 atoms, 48 k-points, spin-polarised, light settings): 7 s on 16 vCPUs (AMD EPYC).", "r²SCAN+U relaxation, 2 runs (spin-polarised): 6 s (6 atoms, 144 k-points, 6 steps) and 26 s (12 atoms, 60 k-points, 5 steps) on 4 vCPUs (Intel Xeon).", "r²SCAN+U relaxation (24 atoms, 36 k-points, spin-polarised, 5 steps): 8 s on 16 vCPUs (AMD EPYC).", "r²SCAN+U single point with band energies, 2 runs (24 atoms, 144 k-points, spin-polarised): 32 s (bands at 18 k-points) and 41 s (bands at 100 k-points) on 16 vCPUs (AMD EPYC).", "Together these used 42 vCPU-minutes."]}}